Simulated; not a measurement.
{"formula": "ScTaFeCo", "space_group": "P4mm", "property": "relaxed structure and formation energy", "method": {"name": "r²SCAN", "program": "dft", "known_error": "On magnetic metals in our tests, it missed measured formation enthalpies by 0.08 eV per atom and volumes by 2% on average. Its competing phases and elements may have used any of our builds. Put on one zero, their energies agreed within 0.13 meV per atom in nine of ten, but about one magnetic run in fifty ended in another state."}, "notes": ["A learned potential took the relaxation's first steps, and DFT finished it. No distortion of lower symmetry was looked for, except any that an order of spins or orbitals brings, so the crystal may be unstable against one.", "The values with spin–orbit coupling rest on a further run, with no atom moved and the spins started along c. All the others leave it out.", "The hull is built from a list of measured and predicted phases of these elements, in the same method. Most of those were relaxed by a learned potential and then loosely by DFT, which in a few left the potential's cell as it was.", "In our tests the cohesive energies of 22 transition metals missed by 0.4 eV per atom on average, and a compound carries its elements' errors in proportion.", "The states at the Fermi level are averaged over about 0.1 eV.", "Our list of phases has no other structure of this formula, so none was compared.", "r²SCAN puts the magnetic metals Cr, Fe and Co too low in energy beside many of their compounds, so one that has been made can seem unstable, most of all where that element is among its competing phases. In our tests, the formation energies of CoSb, Co₂P, Zr₂Co, HfCo₂, FeGe, FeSi and Cr₃Si lay about 0.1 to 0.2 eV per atom above measured ones, but those of Pt's alloys with Cr or Fe (CrPt₃, FePt, FePt₃ and Fe₃Pt) lay about as far below.", "r²SCAN can give a metal moments that are too large, or that the real one lacks, and can choose the wrong order."], "values": {"formation_energy_eV_per_atom": -0.156, "energy_above_hull_meV_per_atom": 68, "cohesive_energy_eV_per_atom": 5.5, "band_gap_eV": 0.0, "states_at_fermi_level_per_eV_per_atom": 0.52, "unenhanced_sommerfeld_coefficient_mJ_per_K2_per_mol_of_atoms": 1.23, "density_g_per_cm3": 9.38, "volume_Å3_per_atom": 15.07, "magnetic_order": "antiferromagnetic", "kind_of_order_is_decided_in_this_method": true, "net_moment_μB_per_formula_unit": 0.0, "formation_energy_with_spin_orbit_eV_per_atom": -0.161, "band_gap_with_spin_orbit_eV": 0.0, "states_at_fermi_level_with_spin_orbit_per_eV_per_atom": 0.53, "dimensions_of_bonding": 3, "is_polar": true, "nearest_neighbours_Å": {"Ta–Fe": 2.57, "Ta–Co": 2.63, "Sc–Co": 2.79}, "neighbours": {"Sc": "4 Co at 2.79 Å, 4 Fe at 2.81 Å, 4 Sc at 3.08 Å and 2 Ta at 3.14 and 3.23 Å", "Ta": "4 Fe at 2.57 Å, 4 Co at 2.63 Å, 4 Ta at 3.08 Å and 2 Sc at 3.14 and 3.23 Å", "Fe": "4 Ta at 2.57 Å, 4 Sc at 2.81 Å, 1 Co at 2.85 Å and 4 Fe at 3.08 Å", "Co": "4 Ta at 2.63 Å, 4 Sc at 2.79 Å, 1 Fe at 2.85 Å and 4 Co at 3.08 Å"}, "lowest_mixture_of_other_formulas": [{"formula": "Sc2Fe3Co", "space_group": "R-3m", "share_of_atoms": 0.5, "formation_energy_eV_per_atom": -0.25, "structure_is_from": "Alexandria"}, {"formula": "Ta2Co", "space_group": "I4/mcm", "share_of_atoms": 0.2, "formation_energy_eV_per_atom": -0.18, "structure_is_from": "the Materials Project"}, {"formula": "Sc5TaCo6", "space_group": "Immm", "share_of_atoms": 0.2, "formation_energy_eV_per_atom": -0.309, "structure_is_from": "Alexandria"}, {"formula": "Ta", "space_group": "P-42_1m", "share_of_atoms": 0.1, "formation_energy_eV_per_atom": -0.01, "lies_below_the_elements_reference": true, "structure_is_from": "the Materials Project"}], "energy_above_that_mixture_meV_per_atom": 68}, "structure": {"cell": {"a": 3.077, "c": 6.367}, "sites": [["Sc", "1a", 0, 0, 0], ["Ta", "1a", 0, 0, 0.4935], ["Fe", "1b", 0.5, 0.5, 0.2791], ["Co", "1b", 0.5, 0.5, 0.726]], "relaxed_in": "r²SCAN", "before_relaxation": {"source": "a calculated one from the Alexandria database", "space_group": "P4mm", "cell": {"a": 3.083, "c": 6.245}, "sites": [["Sc", "1a", 0, 0, 0], ["Ta", "1a", 0, 0, 0.4968], ["Fe", "1b", 0.5, 0.5, 0.2722], ["Co", "1b", 0.5, 0.5, 0.7304]]}}, "notes_on_the_results": {"notes": ["The formation energy is relative to hcp Sc (ferromagnetic in r²SCAN, unlike the real metal; the moments lower that metal by about 40 meV per Sc atom), bcc Ta, ferromagnetic bcc Fe and ferromagnetic fcc Co (lower in r²SCAN than its usual form)."]}, "run_times": {"relaxation_and_ground_state": ["The learned potential PET-OMat, first guess at the structure, which DFT may not use (4 atoms): 8 s on 4 vCPUs (AMD EPYC).", "r²SCAN single point, 18 runs: from 7 s (4 atoms, 512 k-points, light settings) to 35 s (8 atoms, 256 k-points, spin-polarised, light settings) on 4 vCPUs, summing to 6.0 min.", "r²SCAN single point (8 atoms, 1,800 k-points, spin-polarised): 21 s on 16 vCPUs (AMD EPYC).", "r²SCAN relaxation (4 atoms, 576 k-points, spin-polarised, 6 steps): 22 s on 4 vCPUs (AMD EPYC).", "r²SCAN relaxation, 5 runs (spin-polarised): from 12 s (8 atoms, 288 k-points, 6 steps) to 1.9 min (8 atoms, 1,800 k-points, 6 steps) on 16 vCPUs, summing to 3.2 min.", "r²SCAN single point, 2 runs (4 atoms, spin-polarised, light settings): 25 s (512 k-points) and 33 s (486 k-points) on 4 vCPUs (AMD EPYC).", "r²SCAN single point with band energies (8 atoms, 1,800 k-points, bands at 198 k-points, spin-polarised): 22 s on 16 vCPUs (AMD EPYC).", "r²SCAN single point with density of states (8 atoms, 200 k-points, 1,600-point k-mesh for the density of states, spin-polarised): 20 s on 16 vCPUs (AMD EPYC).", "r²SCAN+SOC single point with density of states (8 atoms, 200 k-points, 1,600-point k-mesh for the density of states): 30 s on 16 vCPUs (AMD EPYC).", "Together these used 1.8 vCPU-hours."]}}